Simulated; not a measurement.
{"formula": "K4ThPu3Se8", "space_group": "R-3m", "property": "electric field gradients and quadrupole couplings", "method": {"name": "r²SCAN+rVV10", "program": "dft", "known_error": "In our tests on 74 crystals, none a known magnet or with a U, 83 quadrupole couplings lay typically 10% from the measured ones, but small ones can be far off, and in four salts with nearly degenerate d orbitals Fe's Mössbauer splittings were mostly 1.6 to 3 times too large."}, "notes": ["The gradients are for atoms at rest. Vzz is the tensor's principal value of largest size. A coupling is the size of eQVzz/h, for the isotope's tabulated quadrupole moment Q (Stone, IAEA, INDC(NDS)-0833, 2021). A site's number counts its element's sites in the structure's order.", "Spin–orbit coupling is left out, which can move the gradients at and beside Th and Pu. In our tests it moved some heavy elements' by next to nothing, and Bi's in Bi₂Se₃ by over half.", "We haven't compared a gradient at Th with measurement, so the known error doesn't cover it.", "The gradients are those of the magnetic state, whose order, uneven filling of the orbitals or slight distortion can give a site a gradient or an asymmetry that the structure's symmetry forbids. Where it makes a site's atoms differ, the largest is given. An NQR line leaves out the hyperfine field of that order, which would split it.", "The remaining notes are on the crystal's structure and ground state.", "A partly filled 5f shell has several states in r²SCAN, and a calculation can end in one that is up to 0.1 eV per atom above the lowest, with another gap and another ranking of the magnetic orders. In our tests, r²SCAN's volumes for metals with moments on plutonium ran from 6% too small to 10% too large.", "The ground state's moments on plutonium are the spins alone, without the orbital moments that spin–orbit coupling brings. The real moments on plutonium, and their order, may be quite different, and in many such metals they vanish.", "r²SCAN+rVV10 can give a metal moments that are too large, or that the real one lacks, and can choose the wrong order."], "caution": "Some of these results are doubtful; see the notes after them.", "structure": {"cell": {"a": 8.641, "c": 22.58}, "sites": [["K", "3a", 0, 0, 0], ["K", "9e", 0.5, 0, 0], ["Th", "3b", 0, 0, 0.5], ["Pu", "9d", 0.5, 0, 0.5], ["Se", "6c", 0, 0, 0.2372], ["Se", "18h", 0.1638, 0.8362, 0.5707]], "relaxed_in": "r²SCAN+rVV10", "starting_structure": "a calculated one from the Alexandria database"}, "values": {"sites": {"K1": {"Vzz_1e21_V_per_m2": -0.97, "asymmetry": 0.0, "Vzz_axis": "along c", "isotope": "39K", "quadrupole_coupling_size_MHz": 1.41, "highest_NQR_line_MHz": 0.706}, "K2": {"Vzz_1e21_V_per_m2": -1.17, "asymmetry": 0.31, "Vzz_axis": "at 51° to its shortest bond (to Se)", "isotope": "39K", "quadrupole_coupling_size_MHz": 1.7, "highest_NQR_line_MHz": 0.864}, "Th": {"Vzz_1e21_V_per_m2": 8.72, "asymmetry": 0.0, "isotope": "229Th", "quadrupole_coupling_size_MHz": 656, "highest_NQR_line_MHz": 197}, "Pu": {"Vzz_1e21_V_per_m2": null}, "Se1": {"Vzz_1e21_V_per_m2": 0.26, "asymmetry": 0.0}, "Se2": {"Vzz_1e21_V_per_m2": 0.64, "asymmetry": 0.4}}}, "ground_state": {"method": "r²SCAN+rVV10", "program": "dft", "energy_above_hull_meV_per_atom": 0, "magnetic_order": "ferromagnetic", "kind_of_order_is_decided_in_this_method": false}, "notes_on_the_results": {"notes": ["In 10²¹ V/m², Vzz comes out as +12.5 (asymmetry 0.44) at Pu. That isn't given as a value, since the f shell may be partly filled, and this calculation can't be relied on for which of its orbitals are filled.", "At Th, Se1 and Se2, a coarser mesh of k-points may change the gradient by up to a quarter, or by 0.04 × 10²¹ V/m² where it is small.", "The remaining notes are on the crystal's structure and ground state.", "The magnetic order is undecided, since the lowest states are too close to rank with confidence.", "The ground state's Fermi level lies less than 0.1 eV above a gap of about 0.5 eV, with 1 electron between them for every 16 atoms. DFT can miss strong correlation in the 5f bands of plutonium, so the real states at the Fermi level may be quite different."]}, "run_times": {"this_property": ["r²SCAN+rVV10 single point with electric field gradients, 2 runs (16 atoms, spin-polarised): 39 s (6×6×6 k-mesh) and 2.1 min (432 k-points) on 16 vCPUs."]}}